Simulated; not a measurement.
{"formula": "CePtAl4Ge2", "space_group": "R-3m", "property": "relaxed structure and formation energy", "method": {"name": "r²SCAN", "program": "dft", "known_error": "On alloys and other crystals with few anions or none in our tests, it missed measured formation enthalpies by 0.05 eV per atom and volumes by 1.5% on average."}, "notes": ["A learned potential took the relaxation's first steps, and DFT finished it. No distortion of lower symmetry was looked for, except any that an order of spins or orbitals brings, so the crystal may be unstable against one.", "The values with spin–orbit coupling rest on a further run, with no atom moved and the spins started along c. All the others leave it out.", "The hull is built from a list of measured and predicted phases of these elements, in the same method. Most of those were relaxed by a learned potential and then loosely by DFT, which in a few left the potential's cell as it was.", "In our tests the cohesive energies of 22 transition metals missed by 0.4 eV per atom on average, and a compound carries its elements' errors in proportion.", "The states at the Fermi level are averaged over about 0.1 eV.", "A label such as Al1 counts that element's sites, in the structure's order.", "The formation energy is relative to fcc Ce, fcc Pt, fcc Al and diamond Ge.", "Our list of phases has no other structure of this formula, so none was compared.", "r²SCAN leaves the 4f electron of trivalent Ce at the Fermi level, which can make an insulator a metal. A partly filled 4f shell has several states in r²SCAN, and a calculation can end in one that is up to 0.1 eV per atom above the lowest.", "r²SCAN can give a metal moments that are too large, or that the real one lacks, and can choose the wrong order.", "The moment on Ce is the spin alone, without the orbital moment, which opposes the spin and is usually larger."], "caution": "Some of these results are doubtful; see the notes after them.", "structure": {"cell": {"a": 4.187, "c": 31.951}, "sites": [["Ce", "3a", 0, 0, 0], ["Pt", "3b", 0, 0, 0.5], ["Al", "6c", 0, 0, 0.1904], ["Al", "6c", 0, 0, 0.4211], ["Ge", "6c", 0, 0, 0.2749]], "relaxed_in": "r²SCAN", "before_relaxation": {"source": "a calculated one from the Open Quantum Materials Database", "space_group": "R-3m", "cell": {"a": 4.22, "c": 32.024}, "sites": [["Ce", "3a", 0, 0, 0], ["Pt", "3b", 0, 0, 0.5], ["Al", "6c", 0, 0, 0.1907], ["Al", "6c", 0, 0, 0.4206], ["Ge", "6c", 0, 0, 0.2744]]}}, "values": {"formation_energy_eV_per_atom": -0.75, "energy_above_hull_meV_per_atom": 0, "cohesive_energy_eV_per_atom": 4.72, "band_gap_eV": 0.0, "states_at_fermi_level_per_eV_per_atom": 0.26, "unenhanced_sommerfeld_coefficient_mJ_per_K2_per_mol_of_atoms": 0.61, "density_g_per_cm3": 6.04, "volume_Å3_per_atom": 20.22, "magnetic_order": "antiferromagnetic", "kind_of_order_is_decided_in_this_method": false, "net_moment_μB_per_formula_unit": 0.0, "formation_energy_with_spin_orbit_eV_per_atom": -0.748, "band_gap_with_spin_orbit_eV": 0.0, "states_at_fermi_level_with_spin_orbit_per_eV_per_atom": 0.29, "dimensions_of_bonding": 3, "is_polar": false, "nearest_neighbours_Å": {"Pt–Al": 2.52, "Al–Ge": 2.59, "Ce–Ge": 3.05}, "neighbours": {"Ce": "6 Ge at 3.05 Å [octahedron, angles 87 to 93°]", "Pt": "8 Al (2 at 2.52 and 6 at 2.53 Å) [cube]", "Al1": "3 Pt at 2.53 Å, 1 Ge at 2.70 Å and 6 Al (3 at 2.85 and 3 at 2.99 Å)", "Al2": "1 Pt at 2.52 Å, 3 Ge at 2.59 Å and 3 Al at 2.99 Å", "Ge": "4 Al (3 at 2.59 and 1 at 2.70 Å) and 3 Ce at 3.05 Å"}, "shortest_distances_of_other_pairs_Å": {"Ce–Al": 3.7}, "lowest_mixture_of_other_formulas": [{"formula": "CeAl2Ge2", "space_group": "P-3m1", "share_of_atoms": 0.625, "formation_energy_eV_per_atom": -0.507, "structure_is_from": "the Materials Project"}, {"formula": "PtAl2", "space_group": "Fm-3m", "share_of_atoms": 0.375, "formation_energy_eV_per_atom": -0.966, "structure_is_from": "the Materials Project"}], "energy_above_that_mixture_meV_per_atom": -71}, "notes_on_the_results": {"notes": ["The relaxed crystal is itself among the listed phases, one from OQMD.", "The magnetic order is undecided, since the lowest states are too close to rank with confidence.", "It has no gap, as the valence and conduction bands overlap, by at least 0.47 eV.", "With spin–orbit coupling it has no gap, as the valence and conduction bands overlap by at least 0.41 eV. Without it there is none, as they overlap by at least 0.47 eV. The two overlaps come from different k-points, so a change in them needn't all be the coupling's."]}, "run_times": {"relaxation_and_ground_state": ["r²SCAN single point, 3 runs (8 atoms): from 15 s (64 k-points, spin-polarised) to 38 s (392 k-points, spin-polarised, light settings) on 4 vCPUs (AMD EPYC), summing to 75 s.", "r²SCAN single point, 9 runs (spin-polarised): from 20 s (16 atoms, 196 k-points, light settings) to 2.5 h (32 atoms, 400 k-points) on 16 vCPUs (AMD EPYC), summing to 3.3 h.", "r²SCAN relaxation, 3 runs (spin-polarised): from 46 s (8 atoms, 338 k-points, 5 steps) to 6.1 min (32 atoms, 72 k-points, 6 steps) on 16 vCPUs (AMD EPYC), summing to 8.8 min.", "r²SCAN relaxation (32 atoms, 400 k-points, spin-polarised, 4 steps): 30 min on 32 vCPUs (AMD EPYC).", "r²SCAN relaxation, with its SCF unconverged (32 atoms, 400 k-points, spin-polarised): 18 min on 32 vCPUs (AMD EPYC).", "r²SCAN relaxation, out of memory (32 atoms, 400 k-points, spin-polarised): 9 s on 32 vCPUs (AMD EPYC).", "r²SCAN single point with band energies, 3 runs (32 atoms, 400 k-points, spin-polarised): from 2.0 h (bands at 45 k-points) to 2.5 h (bands at 229 k-points) on 16 vCPUs (AMD EPYC), summing to 6.8 h.", "r²SCAN single point with density of states (32 atoms, 36 k-points, 288-point k-mesh for the density of states, spin-polarised): 5.6 min on 16 vCPUs (AMD EPYC).", "r²SCAN+SOC single point with density of states, with its SCF unconverged (32 atoms, 36 k-points, 288-point k-mesh for the density of states): 50 min on 16 vCPUs (AMD EPYC).", "r²SCAN+SOC single point with density of states (32 atoms, 36 k-points, 288-point k-mesh for the density of states): 2.9 h on 32 vCPUs (Intel Xeon).", "r²SCAN+SOC single point with band energies, with its SCF unconverged, 2 runs (32 atoms, 36 k-points, bands at 14 k-points): 50 to 96 min each on 16 vCPUs (AMD EPYC).", "r²SCAN+SOC single point with band energies (32 atoms, 36 k-points, bands at 14 k-points): 65 min on 32 vCPUs (AMD EPYC).", "Together these used 371 vCPU-hours."]}}